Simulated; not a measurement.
{"formula": "Hf2PdCu3", "space_group": "P4mm", "property": "relaxed structure and formation energy", "method": {"name": "r²SCAN", "program": "dft", "known_error": "On alloys and other crystals with few anions or none in our tests, it missed measured formation enthalpies by 0.05 eV per atom and volumes by 1.5% on average. Its competing phases and elements may have used any of our builds. Put on one zero, their energies agreed within 0.13 meV per atom in nine of ten, but about one magnetic run in fifty ended in another state."}, "notes": ["A learned potential took the relaxation's first steps, and DFT finished it. No distortion of lower symmetry was looked for, except any that an order of spins or orbitals brings, so the crystal may be unstable against one.", "The values with spin–orbit coupling rest on a further run, with no atom moved and the spins started along c. All the others leave it out.", "The hull is built from a list of measured and predicted phases of these elements, in the same method. Most of those were relaxed by a learned potential and then loosely by DFT, which in a few left the potential's cell as it was.", "In our tests the cohesive energies of 22 transition metals missed by 0.4 eV per atom on average, and a compound carries its elements' errors in proportion.", "The states at the Fermi level are averaged over about 0.1 eV.", "A label such as Hf1 counts that element's sites, in the structure's order.", "The formation energy is relative to hcp Hf, fcc Pd (ferromagnetic in r²SCAN, unlike the real metal; the moments lower that metal by about 10 meV per Pd atom) and fcc Cu.", "Our list of phases has no other structure of this formula, so none was compared."], "caution": "Some of these results are doubtful; see the notes after them.", "structure": {"cell": {"a": 3.338, "c": 8.297}, "sites": [["Hf", "1a", 0, 0, 0], ["Hf", "1b", 0.5, 0.5, 0.4961], ["Pd", "1a", 0, 0, 0.667], ["Cu", "1a", 0, 0, 0.3217], ["Cu", "1b", 0.5, 0.5, 0.1719], ["Cu", "1b", 0.5, 0.5, 0.8353]], "relaxed_in": "r²SCAN", "before_relaxation": {"source": "a calculated one from the Open Quantum Materials Database", "space_group": "P4mm", "cell": {"a": 3.355, "c": 8.331}, "sites": [["Hf", "1a", 0, 0, 0], ["Hf", "1b", 0.5, 0.5, 0.4966], ["Pd", "1a", 0, 0, 0.6662], ["Cu", "1a", 0, 0, 0.322], ["Cu", "1b", 0.5, 0.5, 0.1713], ["Cu", "1b", 0.5, 0.5, 0.8355]]}}, "values": {"formation_energy_eV_per_atom": -0.335, "energy_above_hull_meV_per_atom": 26, "cohesive_energy_eV_per_atom": 5.09, "band_gap_eV": 0.0, "states_at_fermi_level_per_eV_per_atom": 0.33, "unenhanced_sommerfeld_coefficient_mJ_per_K2_per_mol_of_atoms": 0.78, "density_g_per_cm3": 11.74, "volume_Å3_per_atom": 15.41, "magnetic_order": "ferromagnetic", "kind_of_order_is_decided_in_this_method": false, "net_moment_μB_per_formula_unit": 0.2, "formation_energy_with_spin_orbit_eV_per_atom": -0.337, "band_gap_with_spin_orbit_eV": 0.0, "dimensions_of_bonding": 3, "is_polar": true, "nearest_neighbours_Å": {"Cu–Cu": 2.67, "Hf–Cu": 2.67, "Pd–Cu": 2.74}, "neighbours": {"Hf1": "9 Cu (1 at 2.67, 4 at 2.73 and 4 at 2.76 Å), 1 Pd at 2.76 Å and 4 Hf at 3.34 Å", "Hf2": "6 Cu (1 at 2.69, 4 at 2.77 and 1 at 2.81 Å), 4 Pd at 2.75 Å and 4 Hf at 3.34 Å", "Pd": "5 Cu (4 at 2.74 and 1 at 2.86 Å) and 5 Hf (4 at 2.75 and 1 at 2.76 Å)", "Cu1": "4 Cu at 2.67 Å, 5 Hf (1 at 2.67 and 4 at 2.77 Å) and 1 Pd at 2.86 Å", "Cu2": "5 Cu (4 at 2.67 and 1 at 2.79 Å) and 5 Hf (1 at 2.69 and 4 at 2.76 Å)", "Cu3": "5 Hf (4 at 2.73 and 1 at 2.81 Å), 4 Pd at 2.74 Å and 1 Cu at 2.79 Å"}, "shortest_distances_of_other_pairs_Å": {"Pd–Pd": 3.34}, "lowest_mixture_of_other_formulas": [{"formula": "HfPdCu", "space_group": "I4mm", "share_of_atoms": 0.5, "formation_energy_eV_per_atom": -0.541, "structure_is_from": "Alexandria"}, {"formula": "Hf7Cu10", "space_group": "Cmce", "share_of_atoms": 0.293, "formation_energy_eV_per_atom": -0.19, "structure_is_from": "the Materials Project"}, {"formula": "Hf2Cu7", "space_group": "C2/m", "share_of_atoms": 0.207, "formation_energy_eV_per_atom": -0.168, "structure_is_by_analogy": true}], "energy_above_that_mixture_meV_per_atom": 26}, "notes_on_the_results": {"notes": ["The magnetic order is undecided, since a rougher run with opposed spins, which are slight within the atomic spheres, ended near or below parallel spins and wasn't followed up. DFT often gives a metal weak moments that the real one lacks, so this one's may not be real.", "Its states at the Fermi level have no value with spin–orbit coupling, since the ground state and the further runs with it and without it don't all have the same net moment, which may or may not be the coupling's doing."]}, "run_times": {"relaxation_and_ground_state": ["The learned potential PET-MAD, first guess at the structure, which DFT may not use (6 atoms): 13 s on 4 vCPUs (Intel Xeon).", "r²SCAN single point, 12 runs: from 12 s (6 atoms, 486 k-points, light settings) to 72 s (12 atoms, 288 k-points, spin-polarised, light settings) on 4 vCPUs (AMD EPYC), summing to 6.2 min.", "r²SCAN single point (12 atoms, 288 k-points, spin-polarised, light settings): 34 s on 16 vCPUs (AMD EPYC).", "r²SCAN relaxation (6 atoms, 384 k-points, 5 steps): 20 s on 4 vCPUs (AMD EPYC).", "r²SCAN single point with band energies (6 atoms, 968 k-points, bands at 234 k-points, spin-polarised): 26 s on 16 vCPUs (AMD EPYC).", "r²SCAN single point with density of states (6 atoms, 216 k-points, 1,728-point k-mesh for the density of states, spin-polarised): 34 s on 4 vCPUs (AMD EPYC).", "r²SCAN+SOC single point with density of states (6 atoms, 216 k-points, 1,728-point k-mesh for the density of states): 36 s on 16 vCPUs (AMD EPYC).", "Together these used 55 vCPU-minutes."]}}